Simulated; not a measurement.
{"formula": "Y(NO3)3", "space_group": "P2_1/c", "property": "surface energy and band edges", "of": {"face": "(1 0 1)", "termination": "half a plane of O, with half a plane of N2O4 at 0.89 Å, YO at 1.28 Å, half a plane of O at 1.78 Å and NO at 1.91 Å beneath it as cut"}, "method": {"name": "r²SCAN+rVV10 on a slab, with HSE06 for the band edges that are marked so", "program": "dft", "known_error": "In our tests on ten faces, ionisation energies were on average 0.4 eV off in HSE06 and 0.8 in r²SCAN, and up to 1.1 and 1.7 too low (MgO), and seven faces' affinities 0.3 and 0.4 eV off on average, and up to 0.9 and 1.2; the surface energy is untested."}, "notes": ["The band edges are the crystal's own, and leave out the face's states in the gap.", "Layers, chains or molecules can stay where the learned potential left them, with forces under the limit, so the outer atoms' moves are unsure.", "The cut isn't flat, but goes round some atoms.", "The cut breaks 4.4 Y–O (2.41 to 2.67 Å) bonds per nm², for the two new faces together.", "The slab is bare and stoichiometric. A learned potential (PET-OMat) chose its cut and starting positions, from which r²SCAN+rVV10 relaxed it, with its middle held. A reconstruction may have been missed.", "The remaining notes are on the crystal's structure and ground state.", "The gap in r²SCAN+rVV10 is typically 20 to 30% too narrow, by our tests."], "values": {"surface_energy_J_per_m2": 0.3, "ionisation_energy_eV": 8.39, "electron_affinity_eV": 4.49, "ionisation_energy_hse06_eV": 9.39, "electron_affinity_hse06_eV": 4.02, "gap_at_face_eV": 3.25, "filled_surface_states_above_valence_top_eV": 0.65, "tensile_surface_stress_averaged_over_directions_N_per_m": 0.1, "outer_atoms_move_out_from_slab_middle_A": {"O": -0.01}}, "structure": {"cell": {"a": 10.876, "b": 6.098, "c": 9.567, "beta": 93.06}, "sites": [["Y", "4e", 0.2375, 0.178, 0.2105], ["N", "4e", 0.0075, 0.1123, 0.6715], ["N", "4e", 0.2894, 0.7288, 0.195], ["N", "4e", 0.3847, 0.2149, 0.9691], ["O", "4e", 0.0474, 0.2375, 0.5804], ["O", "4e", 0.0779, 0.07, 0.777], ["O", "4e", 0.0975, 0.5349, 0.8425], ["O", "4e", 0.2219, 0.6795, 0.6015], ["O", "4e", 0.2658, 0.2307, 0.9556], ["O", "4e", 0.3147, 0.5309, 0.1876], ["O", "4e", 0.3323, 0.6575, 0.7947], ["O", "4e", 0.4285, 0.1543, 0.085], ["O", "4e", 0.4445, 0.2385, 0.3687]], "relaxed_in": "r²SCAN+rVV10", "starting_structure": "a calculated one from the Materials Project", "slab": {"atoms": 156, "thickness_A": 21.0, "surface_cell": {"a": 6.1, "b": 14.86, "gamma": 90.0}}}, "ground_state": {"method": "r²SCAN+rVV10", "program": "dft", "energy_above_hull_meV_per_atom": 0, "magnetic_order": "none"}, "run_times": {"this_property": ["The learned potential PET-OMat, first guess at the structure, which DFT may not use (52 atoms): 18 s on 4 vCPUs (AMD EPYC).", "The learned potential PET-OMat, screening and relaxations of candidate slabs, 5 runs: from 11 s (at most 128 atoms) to 21 min (at most 200 atoms, 7 faces) on 16 vCPUs (AMD EPYC), summing to 44 min.", "r²SCAN+rVV10 relaxation in a fixed cell, 5 runs (cell with vacuum): from 24 s (52 atoms, 6 k-points, 7 steps) to 2.7 min (156 atoms, 3 k-points, 11 steps) on 16 vCPUs (AMD EPYC), summing to 7.4 min.", "r²SCAN+rVV10 single point, 9 runs: from 8 s (52 atoms, 24 k-points) to 73 s (156 atoms, 8 k-points, cell with vacuum) on 16 vCPUs (AMD EPYC), summing to 4.9 min.", "r²SCAN+rVV10 single point (52 atoms, 36 k-points): 18 s on 16 vCPUs (AMD EPYC).", "r²SCAN+rVV10 single point with band energies, 4 runs: from 8 s (52 atoms, 12 k-points, bands at 1 k-point) to 2.5 min (156 atoms, 8 k-points, bands at 17 k-points, cell with vacuum) on 16 vCPUs (AMD EPYC), summing to 3.7 min.", "HSE06 single point (52 atoms, 12 k-points): 34 s on 16 vCPUs (AMD EPYC).", "HSE06 single point, 2 runs (cell with vacuum): 49 s (52 atoms, 4 k-points) and 80 s (104 atoms, 2 k-points) on 16 vCPUs (AMD EPYC).", "Together these used 17 vCPU-hours.", "These runs were for 3 cuts of its faces together."]}}